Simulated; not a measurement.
{"formula": "Mg2ZnN2", "space_group": "I4/mmm", "property": "point defect", "of": {"defect": "Mg vacancy"}, "method": {"name": "HSE06 supercell at one k-point, with the atoms held where r²SCAN left them after a search in PBEsol, and corrected for its size", "program": "VASP 6.6.1, with our DFT code for the band gap and the permittivities, and pydefect 0.10.1 for the correction"}, "notes": ["Charges from +4 to −2 were calculated, in a supercell of 65 atoms whose images lie 10.0 Å apart. There, at one mean-value k-point, away from Γ, VASP relaxed 32 defect structures with PBEsol, and then, with r²SCAN, the best at each charge that the defect held. A relaxation stops, often at its first step in the second functional, once it is predicted to gain under 4 meV more in the first or 8 meV in the second, and that gain is counted. One that runs out of steps may have up to 50 meV left. The size correction (after Kumagai and Oba) uses a static permittivity of 11.7 to 12.7 by axis.", "VASP then ran HSE06 on six of the defect's structures and on the perfect cell, with the atoms held. Those are the states that were stable in r²SCAN or might become so, and the hybrid hasn't tested any other charge. The valence-band top is the perfect cell's highest level, moved by r²SCAN's step from its k-point to the true top, and the gap of 1.3 eV is HSE06's by our DFT code.", "Only the nearest neighbours are listed, so longer bonds may be left out."], "caution": "Some of these results are doubtful; see the notes after them.", "values": {"host_band_gap_eV": 1.33, "stable_charges": null, "transition_levels": [{"charges": "+4/+3", "above_valence_band_eV": null, "below_conduction_band_eV": null}, {"charges": "+3/+2", "above_valence_band_eV": null, "below_conduction_band_eV": null}, {"charges": "+2/+1", "above_valence_band_eV": null, "below_conduction_band_eV": null}, {"charges": "+1/-2", "above_valence_band_eV": null, "below_conduction_band_eV": null}]}, "structure": {"cell": {"a": 3.128, "c": 12.132}, "sites": [["Mg", "4e", 0, 0, 0.3277], ["Zn", "2a", 0, 0, 0], ["N", "4e", 0, 0, 0.1504]], "relaxed_in": "r²SCAN", "starting_structure": "a calculated one, made by putting other elements into a structure from the Materials Project or the Crystallography Open Database and relaxing it with the learned potential PET-OMat"}, "ground_state": {"method": "r²SCAN", "program": "our DFT code", "energy_above_hull_meV_per_atom": 62, "magnetic_order": "none"}, "notes_on_the_results": {"notes": ["The study in r²SCAN has these doubts. The closed shell at a charge of 0 came out unstable beside a stable open one, from whose structure it wasn't started. So a lower form or spin of it may have been missed, and its energy and levels aren't settled. That charge may be the lowest in mid-gap, so the energy there isn't settled. With the Fermi level at the valence-band top, Zn on Mg's site and a distant vacancy of Zn together cost 2.0 eV less, so there this vacancy may turn into such a pair. A charge of −1 may be stable too, since there is only a bound on its energy. The hybrid ran only on its structures, so a level beside a charge of 0 isn't settled here either.", "A carrier is widely spread in the hybrid. In so small a cell its exchange with itself and the size correction then make its level too deep, so that isn't settled.", "As the Fermi level rises through the gap, the defect's charge seems to go from +4 to +3, then +2, then +1, then −2. (+4/+3) isn't settled, and came out 0.20 eV above the valence-band top and 1.13 eV below the conduction-band bottom. (+3/+2) isn't settled, and came out 0.40 eV above the valence-band top and 0.93 eV below the conduction-band bottom. (+2/+1) isn't settled, and came out 0.60 eV above the valence-band top and 0.73 eV below the conduction-band bottom. (+1/−2) isn't settled: at a charge of −1, its hole might trap itself in so polar a crystal, and no distortion that would trap it was calculated. Whatever that state's energy, the charges 0 and −2 cross 0.50 eV above the valence-band top and 0.83 eV below the conduction-band bottom. The charge of +1 may not be stable at all, since the state at a charge of −1 may lie lower.", "Counting from the valence-band top, the study from r²SCAN's energies, in the same gap, has (+4/+3) at 0.25 eV; (+3/+2) at 0.33 eV; (+2/+1) at 0.44 eV; (+1/−2) unsettled at 0.71 eV. Not all of that study's levels are settled.", "At a charge of −2, its 5 nearest N (at first 2.15 to 2.23 Å away) move about 0.2 Å outwards. At a charge of +1, with one unpaired electron and 81% of the atoms' spin on two N, its 5 nearest N (at first 2.15 to 2.23 Å away) move by up to 0.2 Å outwards and 0.6 Å inwards, and two N have formed a bond of 1.42 Å. At a charge of +2, one N atom nearby moves 2.1 Å, into the empty site, and then has 2 N at 1.32 Å. At a charge of +3, with one unpaired electron and 40% of the atoms' spin on one N, one N atom nearby moves 2.1 Å, into the empty site, and then has 2 N at 1.34 Å, while one other N atom moves 1.4 Å. At a charge of +4, one N atom nearby moves 2.1 Å, into the empty site, and then has 2 N at 1.32 Å, while one other N atom moves 1.4 Å.", "At a charge of +2, HSE06 leaves a force of 1.5 eV/Å, net of any in the perfect cell, on an atom, so that state might gain up to some tenths of an eV by relaxing. At a charge of +3 a carrier has a wide orbital, which in so small a cell gains up to 0.17 eV too much by exchange with itself, so it may be bound that much less.", "At a charge of 0 or above, the vacancy's holes can bond the anions around it in many ways. So further starting structures brought those anions together, or moved one towards the empty site. The most promising new structures, if any, were also relaxed in r²SCAN, and count where it finds them clearly lower. A still lower one isn't ruled out. That near the valence-band top, and at so high a charge, (+4/+3) may not lie in the gap at all, given the error of the correction for the cell's size.", "These further numbers aren't settled. By HSE06's own states, at +4, +3, +2, +1, 0 and −2, (+1/−2) lies 0.59 eV below the conduction-band bottom.", "The remaining notes are on the crystal's structure and ground state.", "The crystal lies 62 meV per atom above another structure of this formula, one from our own calculations in space group I4/mmm too but with its atoms arranged differently.", "At its size, the gap in r²SCAN is typically 20 to 40% too narrow, by our tests, and can be under half the real one."], "on_the_method": {"known_error": "This sort of defect wasn't checked systematically, but donors' levels deeper than 0.1 eV were 0.3 eV from measured ones on average, and anion vacancies' 0.5 eV."}}, "run_times": {"this_property": ["Our DFT code, r²SCAN single point (5 atoms, 144 k-points): 3 s on 4 vCPUs (Intel Xeon Platinum 8488C).", "Our DFT code, HSE06 single point with band energies (5 atoms, 243 k-points, bands at 2 k-points): 17 s on 16 vCPUs (Intel Xeon).", "Our DFT code, r²SCAN single point with band energies (5 atoms, 486 k-points, bands at 4 k-points): 3 s on 4 vCPUs (Intel Xeon 6975P-C).", "Our DFT code, r²SCAN DFPT Γ-point phonons, permittivity and Born charges with their ground state (5 atoms, 400 k-points, further k-points of its own for the field's response): 14 s on 16 vCPUs (AMD EPYC).", "pydefect, finite-size charge corrections, 38 runs: 1 to 3 s each on 4 vCPUs, summing to 89 s.", "Its runs, timed or not, include those on the perfect crystal, and the semilocal search for the defect's structures."]}}